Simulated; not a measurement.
{"formula": "Sc3Zr2Zn3", "space_group": "Immm", "property": "plasma frequency and Fermi velocity", "method": {"name": "r²SCAN", "program": "The DFT code and BoltzTraP2 26.3.1", "known_error": "In our tests on 28 metals, its plasma frequencies missed the measured ones by 13% in the median and were mostly too high, most of all in the magnets Fe and FeSn, at 1.7 and 2.6 times the measured."}, "notes": ["BoltzTraP2 interpolated the bands from 627 irreducible k-points. The sums over the Fermi surface are at 300 K, without spin–orbit coupling. The plasma frequency is Drude's, unscreened. All electrons are taken to have one mean free path λ, which isn't calculated. Correlations that make electrons heavier are left out."], "values": {"plasma_frequency_eV": 3.11, "rms_fermi_velocity_1e5_m_per_s": 3.39, "resistivity_times_mean_free_path_1e-16_ohm_m2": 18.2, "lowest_plasma_frequency_eV": 2.53, "highest_plasma_frequency_eV": 3.9, "resistivity_times_mean_free_path_along_best_axis_1e-16_ohm_m2": 12.1, "resistivity_times_mean_free_path_along_worst_axis_1e-16_ohm_m2": 24.9}, "structure": {"cell": {"a": 3.315, "b": 4.779, "c": 20.003}, "sites": [["Sc", "2a", 0, 0, 0], ["Sc", "4j", 0.5, 0, 0.3782], ["Zr", "4i", 0, 0, 0.2307], ["Zn", "2c", 0.5, 0.5, 0], ["Zn", "4j", 0.5, 0, 0.1128]], "relaxed_in": "r²SCAN", "starting_structure": "a calculated one from the Alexandria database"}, "ground_state": {"method": "r²SCAN", "program": "dft", "energy_above_hull_meV_per_atom": 35, "magnetic_order": "none"}, "notes_on_the_results": {"notes": ["The plasma frequency is 3.90 eV along a, 2.71 along b and 2.53 along c, with a root mean square of 3.11. On their own k-mesh, these sums have 0.64 states per eV and atom at the Fermi level.", "The resistivity times λ is 12.1 × 10⁻¹⁶ Ω m² along a, 23.6 along b and 24.9 along c, with a harmonic mean of 18.2."]}, "run_times": {"this_property": ["r²SCAN single point with band energies (8 atoms, 336 k-points, bands at 98 k-points): 26 s on 4 vCPUs (AMD EPYC).", "r²SCAN single point with band energies, 4 runs (8 atoms, 336 k-points): from 13 s (bands at 229 k-points) to 15 s (bands at 627 k-points) on 16 vCPUs (AMD EPYC), summing to 56 s.", "BoltzTraP2, band interpolation and Boltzmann transport, 3 runs (8 atoms, 6 bands): from 4 s (98 irreducible k-points) to 6 s (627 irreducible k-points) on 4 vCPUs (AMD EPYC), summing to 14 s.", "Together these used 18 vCPU-minutes."]}}